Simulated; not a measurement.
{"fragment": "CHCHC", "formula": "C3H2", "covered_by": "Si*, 16 in the cell, or 15.3 a nm²", "face": "δ-Ni₂Si(100)", "about": "Part of a network of reactions for the thermal atomic layer deposition of Ni2Si on itself. The slab was cut from the crystal at rev-vdW-DF2's lattice (a = 5.016, b = 3.715, c = 7.040 Å), and is 6.9 Å thick, with its lowest 44% of atoms held and Ni outermost. In rev-vdW-DF2 it had the lowest surface energy, by only 1 to 3%, of 57 endings of 9 low-index faces that aren't polar, each in its smallest cell, at chemical potentials midway between those of the film's equilibria with its two neighbouring solids. In rev-vdW-DF2's tests of this slab with Cl, CO and an adatom, a finer k-mesh than the energies' moved an energy of adsorption by up to 0.007 eV (0.5%), a wider cell (where the site was the same) by 0.009 eV (0.7%), and more held layers by 0.07 eV (5.0%), where the percentages are of those energies' mean size. The film is taken to be this form of the crystal, though it may grow in another, or be amorphous.", "method": "Plane-wave PAW DFT in our DFT code. rev-vdW-DF2 made the structures and vibrations, from starts that learned potentials proposed, and r²SCAN+rVV10, optB88-vdW and RPBE are single points on those structures. optB88-vdW is close kin to rev-vdW-DF2, so their agreement shows little. RPBE has no dispersion, so it binds large fragments too weakly, to the slab and to each other. A star marks what is adsorbed. Energies are electronic, with no zero-point energy unless they say so. PET-MAD ran with D3 dispersion. The slab is Ni48Si24, with its lowest 32 atoms held, in a cell of 1.05 nm² by 25 Å, with a dipole correction. Its k-mesh is 2×2 shifted for structures and 3×3 for energies, which are extrapolated from a Gaussian smearing of 0.2 eV. Each energy had a search for lower electronic states. rev-vdW-DF2's also tested for a magnet, and the other methods have spin only where it found one. In a bond or a structure the slab's atoms are marked (s) and the layer's (l), and z is from the slab's highest atom under the layer alone. Atoms count as bonded within 1.22 times the sum of their covalent radii plus 0.1 Å, and hollows of different stacking aren't told apart. Wavenumbers are with the slab held still, so by the reduced mass the stretch of a bond to one of its atoms is too low, by up to about half where that atom is much the lighter. The layer is held still too, so the stretch of a heavy atom's bond to one of its light atoms can be several times too low. The layer serves as the surface. Its atoms stay near their places in the lowest arrangement found in which all touch the slab, and none of the slab's moves by over about 1.8 Å. Each energy is taken against that layer alone. Whatever the equation names is added to the whole layer. Whether such a layer would form, or last at a process's temperature, isn't tested here.", "the_layer_alone_in_rev-vdW-DF2": {"copies_by_their_bonds": {"Si to 3 Ni and 2 Si": 5, "Si to 1 Ni": 4, "Si to 2 Ni": 3, "Si to 2 Ni and 1 Si": 2, "Si to 3 Ni and 3 Si": 1, "Si to 3 Ni": 1}, "contacts_of_bonding_length_between_copies": {"Si–Si": 23}}, "known_errors": ["Against 9 binding energies of H, O and small molecules on Ru, Rh and Ir, derived from measurements, the mean absolute error was 0.33 eV (29% of the mean size) in rev-vdW-DF2, 0.49 (43%) in r²SCAN+rVV10, 0.33 (29%) in optB88-vdW and 0.29 (25%) in RPBE. In rev-vdW-DF2, all of them were too strong. RPBE's error is mostly that of NH₃ and two alkanes, which it binds too weakly or not at all. In rev-vdW-DF2, 7 differences between them of over 0.2 eV (0.61 on average) were 25% off, and 100% had the right sign. So rev-vdW-DF2 missed our pass mark (0.2 eV and 25%, with differences under 50% off and 85% right in sign). Trends between faces are barely tested. No measured case had a halogen, a precursor or a large ligand, or was on Mo or a compound.", "That check is of clean faces. Among spectators only two values were checked, water's binding among O on Ru and CO's barrier to burning among O on Rh (with 0.44 of a layer, against the measured 0.5), and the mean absolute error was 0.18 eV (20% of the mean size) in rev-vdW-DF2, 0.33 (37%) in r²SCAN+rVV10, 0.18 (21%) in optB88-vdW and 0.27 (30%) in RPBE. These are too few for a pass.", "A lower arrangement may exist. A fragment that is no step's reactant has seldom had such a start.", "Of 161 random states and tops on covered faces, a search twice as long from another seed found one lower by over 0.1 eV for 29 (18%), by 1.12 eV at most, and only a higher one for 25. It found one for 1 of the 2 that had none.", "In 14 random cases with no spin in the narrower cells, VASP's r²SCAN+rVV10 gave the saddles' heights over their two ends within 0.008 eV of this program's on average (1.0% of their mean size), and 0.04 eV at worst."], "search": "The learned potential PET-MAD relaxed 112 starts, and then 64 changes to the lowest. Another learned potential relaxed the lowest again, with more starts. DFT relaxed 4 of the proposed structures.", "reaction": "3 CH4(g) → CHCHC* + 5 H2(g)", "its_energy_eV": {"covered": {"rev-vdW-DF2": 3.57, "r²SCAN+rVV10": 3.96, "optB88-vdW": 3.53, "RPBE": 4.55, "range": "1.02 eV, 26% of their mean size (0.43 eV without RPBE)", "signs": "agree"}, "clean": {"rev-vdW-DF2": 3.65, "r²SCAN+rVV10": 3.88, "optB88-vdW": 3.76, "RPBE": 4.66}}, "rise_from_the_clean_face_eV": {"rev-vdW-DF2": -0.08, "r²SCAN+rVV10": 0.09, "optB88-vdW": -0.22, "RPBE": -0.11, "range": "0.31 eV, 248% of their mean size (0.31 eV without RPBE)", "signs": "differ"}, "in_rev-vdW-DF2": {"bonded": "C to 2 Si (×2)", "bonded_on_the_clean_face": "C to 3 Ni and 1 Si; C to 1 Ni; C to 1 Ni and 1 Si", "bonds_to_the_slab_Å": {"C1–Si(l)": [1.87, 1.87], "C4–Si(l)": [1.85, 2.06]}, "own_bonds_Å": {"C1–C2": 1.36, "C2–H3": 1.1, "C2–C4": 1.47, "C4–H5": 1.1}, "bader_charge_e": -2.5, "bader_charges_e": {"C1": -1.39, "C2": -0.01, "H3": 0.03, "C4": -1.18, "H5": 0.05}, "work_function_eV": {"the_layer_alone": 4.84, "with_it": 4.54}, "wavenumbers_cm-1": "243 294 398 461 473 605 729 826 833 1016 1161 1278 1467 2927 2992", "structure_Å": "C1 0.00 0.00 2.34; C2 0.02 -1.03 3.23; H3 -0.73 -1.00 4.05; C4 0.79 -2.27 3.14; H5 1.20 -2.65 4.09; Si(l) 1.01 0.46 0.82; Si(l) -1.66 0.66 1.80; Si(l) 1.69 -2.63 1.56; Si(l) -0.52 -3.71 2.48"}, "run_times": ["a search for a fragment's layers with the learned potential PET-MAD (97 atoms): 3,870 s on 16 vCPUs (AMD EPYC).", "anneals by molecular dynamics, and relaxations with a learned potential, and not DFT (88 atoms): 92 s on one shared H100.", "relaxations with a learned potential, and not DFT, 2 runs (88 to 93 atoms): 1 to 22 s each on one shared H100.", "rev-vdW-DF2 relaxation of a slab in our DFT code, 9 runs (88 to 93 atoms): 44 to 356 s each on 16 vCPUs (AMD EPYC, Intel Xeon).", "rev-vdW-DF2 single point on a slab in our DFT code, with a search for lower electronic states, 4 runs (88 to 93 atoms): 24 to 1,283 s each on 16 vCPUs (AMD EPYC, Intel Xeon).", "a search for a fragment's poses with the learned potential PET-MAD (93 atoms): 560 s on 16 vCPUs (AMD EPYC).", "r²SCAN+rVV10 single point on a slab in our DFT code, with a search for lower electronic states, 2 runs (88 to 93 atoms): 180 to 342 s each on 16 vCPUs (AMD EPYC, Intel Xeon).", "optB88-vdW single point on a slab in our DFT code, with a search for lower electronic states, 2 runs (88 to 93 atoms): 46 to 110 s each on 16 vCPUs (AMD EPYC, Intel Xeon).", "RPBE single point on a slab in our DFT code, with a search for lower electronic states, 2 runs (88 to 93 atoms): 42 to 54 s each on 16 vCPUs (AMD EPYC, Intel Xeon).", "rev-vdW-DF2 force constants of an adsorbate by finite differences in our DFT code (93 atoms): 607 s on 16 vCPUs (Intel Xeon)."]}